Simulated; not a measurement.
{"formula": "NaNbO3", "space_group": "Pna2_1", "property": "Bader charges", "method": {"name": "r²SCAN, with Bader's analysis of the density", "program": "our DFT code", "known_error": "In our tests on over 100 crystals, our DFT code's and VASP's mean charges of an element differed by 0.01 e in the median, and by about 0.3 e at most, in perchlorates, where our DFT code's match a calculation with all the electrons."}, "notes": ["A Bader charge is not an oxidation state: in a salt it's usually smaller, and in an alloy it also counts how the atoms share the space.", "Our own script averages the atoms' charges, and gives any maximum of the density on a bond between two like atoms of a non-metal or metalloid to those atoms.", "The remaining notes are on the crystal's structure and ground state.", "The gap in r²SCAN is typically 20 to 30% too narrow, by our tests."], "structure": {"cell": {"a": 5.516, "b": 5.442, "c": 7.889}, "sites": [["Na", "4a", 0.0254, 0.0064, 0], ["Nb", "4a", 0.0085, 0.4973, 0.2492], ["O", "4a", 0.0149, 0.4277, 0.4806], ["O", "4a", 0.2031, 0.7915, 0.2659], ["O", "4a", 0.224, 0.7837, 0.6927]], "relaxed_in": "r²SCAN", "starting_structure": "a calculated one from the Materials Project"}, "values": {"mean_charges_e": {"Na": 0.89, "Nb": 2.88, "O": -1.26}, "mean_basin_volumes_Å3": {"Na": 8.1, "Nb": 9.0, "O": 14.0}}, "ground_state": {"method": "r²SCAN", "program": "our DFT code", "energy_above_hull_meV_per_atom": 0, "magnetic_order": "none"}, "run_times": {"this_property": ["Our DFT code, r²SCAN single point with Bader charges (20 atoms, 150 k-points): 38 s on 4 vCPUs (AMD EPYC)."]}}